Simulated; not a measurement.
{"formula": "NdAu2Ge2", "space_group": "I4/mmm", "property": "surface energy and work function", "of": {"face": "(1 0 1)", "termination": "half a plane of Nd, with Au at 1.02 Å beneath it as cut"}, "method": {"name": "r²SCAN on a slab", "program": "our DFT code", "known_error": "In our r²SCAN tests, work functions were 0.2 eV too low on average and up to 0.7 (37 faces of 16 crystals), and five elements' mean surface energies within 21% of measurement; compounds' are untested."}, "notes": ["The surface stress is rough: in our test on one face of a metal, it went from 0.8 to 1.9 N/m with the mesh and the thickness.", "The cut leaves half of one plane on each side, and a face that ends in a whole plane can have very different values.", "The cut breaks 15.9 Nd–Au (3.43 Å), 15.9 Nd–Ge (3.34 Å), 8.0 Au–Au (3.11 Å) and 8.0 Au–Ge (2.61 Å) bonds per nm², for the two new faces together.", "The slab is bare and stoichiometric. A learned potential (PET-OMat) chose its cut and starting positions, from which r²SCAN relaxed it, with its middle held. A reconstruction may have been missed, and no other thickness was tried.", "The values leave out spin–orbit coupling.", "The remaining notes are on the crystal's structure and ground state.", "Nd is calculated as trivalent, with its 4f electrons held in the core, so their moment and levels are left out. Its PAW file is pslibrary's, regenerated with an added f projector that was set by agreement with VASP.", "The ground state's values with spin–orbit coupling are our DFT code's without it, plus the changes that VASP finds in r²SCAN, since our DFT code can't add it with our PAW files that hold 4f electrons in the core."], "caution": "Some of these results are doubtful; see the notes after them.", "values": {"surface_energy_J_per_m2": 0.92, "work_function_eV": 3.3, "tensile_surface_stress_averaged_over_directions_N_per_m": 1.0, "outer_atoms_move_out_from_slab_middle_A": {"Nd": -0.46}}, "structure": {"cell": {"a": 4.401, "c": 10.515}, "sites": [["Nd", "2a", 0, 0, 0], ["Au", "4d", 0, 0.5, 0.25], ["Ge", "4e", 0, 0, 0.3841]], "relaxed_in": "r²SCAN", "starting_structure": "a calculated one from the Materials Project", "slab": {"atoms": 40, "thickness_A": 16.2, "surface_cell": {"a": 4.4, "b": 11.4, "gamma": 90.0}}}, "ground_state": {"method": "r²SCAN", "program": "our DFT code", "energy_above_hull_meV_per_atom": 10, "magnetic_order_without_4f_moments": "none"}, "notes_on_the_results": {"notes": ["Relaxing moves Au atoms by up to 1.0 Å, so the values are of a face that has rearranged, and may no longer end as it was cut.", "Another cut of this face gives 0.98 J/m², as the mean of its two sides."]}, "run_times": {"this_property": ["The learned potential PET-OMat, first guess at the structure, which DFT may not use (5 atoms): 13 s on 4 vCPUs (AMD EPYC).", "The learned potential PET-OMat, screening and relaxations of candidate slabs, 3 runs (at most 112 atoms): from 39 s (1 face) to 3.5 min (12 faces) on 16 vCPUs, summing to 5.0 min.", "Our DFT code, r²SCAN relaxation in a fixed cell, 4 runs (cell with vacuum): from 35 s (30 atoms, 36 k-points, 6 steps) to 1.9 min (30 atoms, 45 k-points, 6 steps) on 16 vCPUs, summing to 3.9 min.", "Our DFT code, r²SCAN single point, 3 runs: from 86 s (5 atoms, 2,704 k-points) to 6.8 min (30 atoms, 91 k-points, cell with vacuum) on 4 vCPUs (Intel Xeon), summing to 10 min.", "Our DFT code, r²SCAN single point, 5 runs: from 15 s (10 atoms, 1,053 k-points) to 72 s (40 atoms, 65 k-points, cell with vacuum) on 16 vCPUs, summing to 4.2 min.", "Together these used 4.2 vCPU-hours.", "These runs were for 4 cuts of its faces together."]}}